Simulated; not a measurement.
{"formula": "NdScO3", "space_group": "Pnma", "property": "the electronic and static permittivities, Born charges and optical vibrations at Γ", "method": {"name": "the dielectric response, starting from the crystal as relaxed in PBEsol", "program": "our DFT code", "run_in": "PBEsol", "as_run": ["Our DFT code calculated the response to a field and the vibrations at Γ by perturbation theory in PBEsol, for the relaxed crystal."], "by_quantity": ["birefringence: PBEsol, of the electrons alone, at long wavelengths; in size", "refractive index: PBEsol, of the electrons alone, at long wavelengths"], "in_general": "Perturbation theory gives the electronic permittivity and, except in most magnets, the Born charges. Where it can't take the ground state's functional, another stands in. Harmonic vibrations give the ions' part. Against measurements, r²SCAN's electronic permittivity was typically 5% off (HSE06's 2%), at worst 31% high or 66% low, and the top frequency 3%. Across 120 crystals, r²SCAN's static permittivity was typically 4% off below 20, and 21% above. Our DFT code gives the electrons' response and force constants. A repeat uses VASP. Our own scripts take slopes where runs give only forces or Berry phases, impose symmetry and sum rules, find the modes, and apply Gonze and Lee's formulas.", "caveats": ["Our PAW files hold the 4f electrons of Nd in the core, as those of a trivalent ion, so its 4f moments and levels are left out unless a method treats that shell by name."]}, "notes": ["Our DFT code calculated the response to a field and the vibrations at Γ by perturbation theory in PBEsol, for the relaxed crystal."], "structure": {"cell": {"a": 5.771, "b": 7.973, "c": 5.545}, "sites": [["Nd", "4c", 0.0572, 0.25, 0.4836], ["Sc", "4a", 0, 0, 0], ["O", "4c", 0.4597, 0.25, 0.6093], ["O", "8d", 0.2005, 0.558, 0.6995]], "relaxed_in": "PBEsol", "starting_structure": "a measured one from the Crystallography Open Database"}, "values": {"electronic_permittivity": 4.96, "static_permittivity": 24.9, "refractive_index": 2.227, "birefringence": 0.062, "lowest_optical_vibration_at_Γ_in_cm⁻¹": 89, "highest_vibration_at_Γ_without_the_longitudinal_shift_in_cm⁻¹": 660, "highest_vibration_at_Γ_with_the_longitudinal_shift_in_cm⁻¹": 660}, "notes_on_the_results": {"notes": ["Electronic permittivity ε∞, with the ions held: 5.01 along a, 4.80 along b and 5.07 along c, with a mean of 4.96. Well below the gap and above the vibrations, the mean gives a refractive index of 2.227, and the birefringence is 0.062.", "Born charges in e, as means over directions: Nd +3.98 (principal values +3.64, +3.95 and +4.35), Sc +4.05, O1 −2.70 (principal values −3.18, −2.92 and −2.00), O2 −2.66 (principal values −3.34, −2.48 and −2.17).", "Static permittivity, with the ions free and the cell held: 23.0 along a, 25.0 along b and 26.9 along c, with a mean of 24.9. Of the 20.0 that the ions add to the mean, 3.70 comes from the vibration at 169 cm⁻¹ (kinetic energy 56% O, 30% Nd and 15% Sc), 3.48 from that at 149 cm⁻¹ (65% O, 22% Nd and 13% Sc) and 1.91 from that at 196 cm⁻¹ (39% O, 35% Nd and 26% Sc). The lowest vibration that adds 0.1 or more is at 104 cm⁻¹ (82% Nd and 13% Sc), and adds 0.17. The polar vibrations' mean frequency, weighted by what each adds and taken over inverse squares, is 207 cm⁻¹.", "Optical vibrations at Γ, without the longitudinal shift, run from 89 to 660 cm⁻¹, and number 57. The lowest one's kinetic energy is 80% Nd and 14% O, and the highest one's 100% O. With the field that a long polar wave brings, the polar vibrations reach 652 cm⁻¹ at most, so the highest frequency is still the 660 of one that isn't polar."]}, "run_times": {"this_calculation": ["Our DFT code, PBEsol DFPT Γ-point phonons, permittivity and Born charges with their ground state (20 atoms, 36 k-points, 144-point k-mesh for the field's response in a reduced basis): 3.2 min on 16 vCPUs (Intel Xeon)."]}}